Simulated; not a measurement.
{"formula": "Cd2ZnS3", "space_group": "Imm2", "property": "band gap", "method": {"name": "HSE06, without phonons or spin–orbit coupling, but for the values that name the coupling", "program": "dft", "known_error": "In our tests on 150 semiconductors to which it gave 1 to 4 eV, HSE06 missed the measured gap by 0.3 eV on average, and was up to about 1 eV too narrow in ionic ones."}, "structure": {"cell": {"a": 4.013, "b": 12.117, "c": 5.743}, "sites": [["Cd", "4d", 0, 0.3367, 0], ["Zn", "2a", 0, 0, 0.0012], ["S", "2b", 0, 0.5, 0.7219], ["S", "4d", 0, 0.1578, 0.769]], "relaxed_in": "r²SCAN", "starting_structure": "a calculated one from the Alexandria database"}, "values": {"band_gap_eV": 2.37, "gap_type": "direct", "valence_top_at": "Γ", "conduction_bottom_at": "Γ", "least_direct_gap_eV": 2.37, "band_gap_with_spin_orbit_eV": 2.36}, "ground_state": {"method": "r²SCAN", "program": "dft", "energy_above_hull_meV_per_atom": 12, "band_gap_eV": 1.77, "magnetic_order": "none"}, "notes_on_the_results": {"notes": ["The gap with spin–orbit coupling is HSE06's, less the 0.01 eV that the coupling takes from the gap in r²SCAN on this structure."]}, "run_times": {"this_property": ["HSE06 single point (6 atoms, 72 k-points): 18 s on 16 vCPUs (Intel Xeon).", "r²SCAN+SOC single point with band energies (6 atoms, 64 k-points, with a search for the band edges): 37 s on 16 vCPUs (AMD EPYC).", "Together these used 15 vCPU-minutes.", "Of these, the runs added for a study of the band edges with spin–orbit coupling used 9.9 vCPU-minutes."]}}